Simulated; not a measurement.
{"fragment": "RuOF4", "formula": "RuOF4", "covered_by": "C2H5*, 5 in the cell, or 4.9 a nm²", "face": "Ru(0001)", "about": "Part of a network of reactions for the thermal atomic layer deposition of Ru on itself. The slab was cut from the crystal at rev-vdW-DF2's lattice (a = 2.711, c = 4.276 Å), and is 6.4 Å thick, with its lowest 50% of atoms held. In rev-vdW-DF2's tests of this slab with Cl, CO and an adatom, a finer k-mesh than the energies' moved an energy of adsorption by up to 0.01 eV (0.5%), a wider cell (where the site was the same) by 0.01 eV (0.6%), and more held layers by 0.07 eV (3.3%), where the percentages are of those energies' mean size.", "method": "Plane-wave PAW DFT in our DFT code. rev-vdW-DF2 made the structures and vibrations, from starts that learned potentials proposed, and r²SCAN+rVV10, optB88-vdW and RPBE are single points on those structures. optB88-vdW is close kin to rev-vdW-DF2, so their agreement shows little. RPBE has no dispersion, so it binds large fragments too weakly, to the slab and to each other. A star marks what is adsorbed. Energies are electronic, with no zero-point energy unless they say so. PET-MAD ran with D3 dispersion. The slab is Ru64, with its lowest 32 atoms held, in a cell of 1.02 nm² by 25 Å, with a dipole correction. Its k-mesh is 2×2 shifted for structures and 3×3 shifted for energies, which are extrapolated from a Gaussian smearing of 0.2 eV. Each energy had a search for lower electronic states. rev-vdW-DF2's also tested for a magnet, and the other methods have spin only where it found one. In a bond or a structure the slab's atoms are marked (s) and the layer's (l), and z is from the slab's highest atom under the layer alone. Atoms count as bonded within 1.22 times the sum of their covalent radii plus 0.1 Å, and hollows of different stacking aren't told apart. Wavenumbers are with the slab held still, so by the reduced mass the stretch of a bond to one of its atoms is too low, by up to about half where that atom is much the lighter. The layer is held still too, so the stretch of a heavy atom's bond to one of its light atoms can be several times too low. The layer's copies are spectators, and whatever the equation names is added to them. Every structure has that same count, which stay whole on the slab but are arranged anew, and its energy is taken against the layer alone, as its own search arranged it, which needn't be the lowest way. What is added can squeeze the spectators into the rest of a small cell, which can cost more than on a wide face at this coverage. Only a metal atom that is added, bare or in a complex, may bond to spectators, and not if one of its ligands is their like. Any other bond to one counts as another species, and so as another step. Whether such a layer would form, or last at a process's temperature, isn't tested here.", "the_layer_alone_in_rev-vdW-DF2": {"copies_by_their_bonds": {"C to 3 Ru; H to 1 Ru": 2, "C to 2 Ru": 1, "C to 3 Ru; H to 1 Ru (×2)": 1, "C to 1 Ru": 1}}, "known_errors": ["Against 9 binding energies of H, O and small molecules on Ru, Rh and Ir, derived from measurements, the mean absolute error was 0.33 eV (29% of the mean size) in rev-vdW-DF2, 0.49 (43%) in r²SCAN+rVV10, 0.33 (29%) in optB88-vdW and 0.29 (25%) in RPBE. In rev-vdW-DF2, all of them were too strong. RPBE's error is mostly that of NH₃ and two alkanes, which it binds too weakly or not at all. In rev-vdW-DF2, 7 differences between them of over 0.2 eV (0.61 on average) were 25% off, and 100% had the right sign. So rev-vdW-DF2 missed our pass mark (0.2 eV and 25%, with differences under 50% off and 85% right in sign). Trends between faces are barely tested. No measured case had a halogen, a precursor or a large ligand, or was on Mo or a compound.", "In all 26 whole reactions that were checked against tabulated enthalpies (of metal halides, carbonyls and RuO₄), all four methods put the way from the gaseous precursor to the film too far uphill, by a mean 1.6 to 1.9 eV a molecule (47% to 57% of the mean size). Their spread doesn't show this error, and how it's shared among the steps is unknown.", "That check is of clean faces. Among spectators only two values were checked, water's binding among O on Ru and CO's barrier to burning among O on Rh (with 0.44 of a layer, against the measured 0.5), and the mean absolute error was 0.18 eV (20% of the mean size) in rev-vdW-DF2, 0.33 (37%) in r²SCAN+rVV10, 0.18 (21%) in optB88-vdW and 0.27 (30%) in RPBE. These are too few for a pass.", "A lower arrangement may exist. A fragment that is no step's reactant has seldom had such a start.", "Of 161 random states and tops on covered faces, a search twice as long from another seed found one lower by over 0.1 eV for 29 (18%), by 1.12 eV at most, and only a higher one for 25. It found one for 1 of the 2 that had none.", "In 14 random cases with no spin in the narrower cells, VASP's r²SCAN+rVV10 gave the saddles' heights over their two ends within 0.008 eV of this program's on average (1.0% of their mean size), and 0.04 eV at worst."], "search": "The learned potential PET-MAD relaxed 56 starts, and then 32 changes to the lowest. The starts brought the free molecule down onto the layer or into a hole in it, or took its poses from the clean face, so a lower form may lie behind a barrier. Another learned potential relaxed the lowest again. DFT relaxed 4 of the proposed structures.", "reaction": "RuOF4(g) → RuOF4*", "its_energy_eV": {"covered": {"rev-vdW-DF2": -4.71, "r²SCAN+rVV10": -5.6, "optB88-vdW": -4.94, "RPBE": -2.37, "range": "3.23 eV, 73% of their mean size (0.89 eV without RPBE)", "signs": "agree"}, "clean": {"rev-vdW-DF2": -4.61, "r²SCAN+rVV10": -5.4, "optB88-vdW": -4.69, "RPBE": -2.98}}, "rise_from_the_clean_face_eV": {"rev-vdW-DF2": -0.1, "r²SCAN+rVV10": -0.2, "optB88-vdW": -0.25, "RPBE": 0.62, "range": "0.87 eV, 297% of their mean size (0.15 eV without RPBE)", "signs": "differ, but only by RPBE's"}, "in_rev-vdW-DF2": {"bonded": "Ru to 3 Ru; F to 1 Ru (×3); O to 3 Ru", "bonded_on_the_clean_face": "Ru to 3 Ru; F to 1 Ru (×3); O to 2 Ru", "bonds_to_the_slab_Å": {"Ru1–Ru(s)": [2.43, 2.67, 2.8], "F2–Ru(s)": [2.16], "F3–Ru(s)": [2.18], "F5–Ru(s)": [2.12], "O6–Ru(s)": [2.01, 2.08, 2.26]}, "own_bonds_Å": {"Ru1–F2": 2.0, "Ru1–F3": 2.08, "Ru1–F4": 1.93, "Ru1–F5": 2.02, "Ru1–O6": 2.14}, "bader_charge_e": -2.01, "bader_charges_e": {"Ru1": 1.34, "F2": -0.61, "F3": -0.64, "F4": -0.6, "F5": -0.62, "O6": -0.88}, "work_function_eV": {"the_layer_alone": 3.69, "with_it": 4.92}, "wavenumbers_cm-1": "78 101 148 163 175 200 222 235 257 285 304 329 375 392 452 484 494 547", "to_the_nearest_spectators_Å": ["F2–H(l) 2.19", "F3–H(l) 2.24", "F5–H(l) 2.34"], "structure_Å": "Ru1 0.00 0.00 1.96; F2 0.71 1.85 2.19; F3 -1.87 0.91 1.97; F4 -0.32 -0.31 3.84; F5 1.90 -0.67 2.12; O6 -0.69 -1.93 1.35; Ru(s) -0.93 -0.66 -0.19; Ru(s) 1.90 -0.60 0.00; Ru(s) 0.48 1.79 0.04; Ru(s) -2.19 1.68 -0.04; Ru(s) -2.25 -2.95 0.07; Ru(s) 0.56 -3.00 0.09; H(l) 2.54 2.91 2.76; H(l) -1.27 2.49 3.45; H(l) 4.05 -0.31 2.99"}, "run_times": ["a search for a fragment's layers with the learned potential PET-MAD (141 atoms): 2,943 s on 16 vCPUs (AMD EPYC).", "anneals by molecular dynamics, and relaxations with a learned potential, and not DFT (99 atoms): 108 s on one shared H100.", "relaxations with a learned potential, and not DFT, 2 runs (99 to 105 atoms): 1 to 2 s each on one shared H100.", "rev-vdW-DF2 relaxation of a slab in our DFT code, 9 runs (99 to 105 atoms): 84 to 237 s each on 16 vCPUs (AMD EPYC, Intel Xeon).", "rev-vdW-DF2 single point on a slab in our DFT code, with a search for lower electronic states, 6 runs (99 to 105 atoms): 36 to 452 s each on 16 vCPUs (AMD EPYC, Intel Xeon).", "a search for a fragment's poses with the learned potential PET-MAD (70 atoms): 624 s on 16 vCPUs (AMD EPYC).", "a search for a fragment's poses among spectators with the learned potential PET-MAD (105 atoms): 1,354 s on 16 vCPUs (Intel Xeon).", "r²SCAN+rVV10 single point on a slab in our DFT code, with a search for lower electronic states, 3 runs (99 to 105 atoms): 129 to 665 s each on 16 vCPUs (AMD EPYC, Intel Xeon).", "optB88-vdW single point on a slab in our DFT code, with a search for lower electronic states, 3 runs (99 to 105 atoms): 46 to 137 s each on 16 vCPUs (AMD EPYC, Intel Xeon).", "RPBE single point on a slab in our DFT code, with a search for lower electronic states, 3 runs (99 to 105 atoms): 39 to 49 s each on 16 vCPUs (AMD EPYC).", "rev-vdW-DF2 force constants of an adsorbate by finite differences in our DFT code (105 atoms): 940 s on 16 vCPUs (Intel Xeon).", "rev-vdW-DF2 relaxation with a molecule's height held in our DFT code, with the learned potential PET-MAD choosing the steps, 2 runs (105 atoms): 519 to 1,674 s each on 16 vCPUs (AMD EPYC, Intel Xeon).", "rev-vdW-DF2 single point on a slab in our DFT code, with a search for lower electronic states (105 atoms): 287 s on 32 vCPUs (AMD EPYC).", "r²SCAN+rVV10 single point on a slab in our DFT code, with a search for lower electronic states (105 atoms): 953 s on 32 vCPUs (AMD EPYC).", "optB88-vdW single point on a slab in our DFT code, with a search for lower electronic states (105 atoms): 223 s on 32 vCPUs (AMD EPYC).", "RPBE single point on a slab in our DFT code, with a search for lower electronic states (105 atoms): 233 s on 32 vCPUs (AMD EPYC)."]}